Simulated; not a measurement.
{"formula": "GeP", "space_group": "R-3m", "property": "lattice thermal conductivity", "of": {"temperature_K": 300}, "method": {"name": "the phonons' Boltzmann equation with three-phonon, four-phonon and isotope scattering but none by electrons, and wave-like tunnelling between branches, on forces from r²SCAN+rVV10", "program": "The DFT code, phono3py 4.13 and FourPhonon 1.3, with our own scripts for the force constants", "known_error": "In our test of r²SCAN+rVV10 near 300 K on 14 crystals of layers or chains, and none of molecules, it was typically a factor of 1.4 from the measured value, and mostly too high. None of those was a metal or a magnet, or held hydrogen."}, "notes": ["The conductivity is a mean over directions, for the perfect lattice as it is at 0 K, whether or not that survives to this temperature.", "The force constants were fitted to the forces in 108 randomly displaced supercells, without the long-range forces of Born charges, which need a gap.", "Across weak bonds the value is the least sure: in three layered crystals, other random supercells moved it by 11 to 24%, and the ratio of the best direction to the worst by up to 37%.", "The strongest bonds set the cubic forces' share, which says little of a loosely held atom.", "The carriers' medians are weighted by the heat that each mode carries, and that of the free path needn't be the product of the other two. These medians follow whichever modes still carry the heat, so more scattering can raise them.", "The carriers' speed along a direction is only its part that way, and the figures that name no direction are of the mean.", "Branches are counted from the lowest at each wavevector.", "The phonons' mesh has 3,969 wavevectors, and a listed mode's share of the heat is that of all its equivalent wavevectors together. The modes nearest Γ also stand for the longer waves that the mesh misses, so their shares, and those of the lowest frequencies, depend on the mesh.", "The grains' walls are taken to scatter every phonon. The values by axis within one grain include tunnelling.", "The heat capacity and the diffusivity too are the vibrations' alone.", "The supercells' electrons are smeared by 0.2 eV, which weakens any anomaly that comes from the Fermi surface.", "Wavevectors q are in the reciprocal axes of the conventional cell."], "caution": "Some of these results are doubtful; see the notes after them.", "values": {"conductivity_W_per_m_K": 45, "conductivity_by_axis_W_per_m_K": {"a": 64, "b": 64, "c": 8.1}, "isotopically_pure_conductivity_W_per_m_K": 55, "conductivity_in_100_nm_grains_W_per_m_K": 16, "conductivity_by_axis_within_one_100_nm_grain_W_per_m_K": {"a": 24, "b": 24, "c": 1.4}, "frequency_below_which_heat_is_carried_in_100_nm_grains_cm-1": {"50%": 102, "90%": 163}, "percent_of_heat_by_the_lowest_three_branches_in_100_nm_grains": 60, "lattice_thermal_diffusivity_mm2_per_s": 27, "isochoric_heat_capacity_MJ_per_m3_K": 1.66, "heat_carriers": {"median_free_path_nm": 160, "median_speed_km_per_s": 2.8, "median_lifetime_ps": 52, "percent_of_heat_capacity_that_carries_half_the_heat": 2.7}, "heat_carriers_along_the_best_direction": {"median_speed_km_per_s": 2.4, "median_lifetime_ps": 49, "percent_of_heat_capacity_that_carries_half_the_heat": 2.0}, "heat_carriers_along_the_worst_direction": {"median_speed_km_per_s": 1.9, "median_lifetime_ps": 460, "percent_of_heat_capacity_that_carries_half_the_heat": 0.02}, "frequency_below_which_heat_is_carried_cm-1": {"50%": 69, "90%": 143}, "percent_of_heat_by_frequency_cm-1": {"0 to 20": 8, "20 to 40": 21, "40 to 60": 13, "60 to 80": 14, "80 to 100": 12, "100 to 120": 14, "120 to 140": 6, "140 to 160": 7, "160 to 180": 2, "over 180": 3}, "percent_of_heat_by_branch": {"1": 16, "2": 31, "3": 29, "4": 10, "5": 12, "6": 1, "7 to 12": 1}, "modes_that_carry_the_most_heat": [{"branch": 3, "at": "q = (1/21, 0, 0)", "equivalent_wavevectors": 6, "frequency_cm-1": 32, "speed_km_per_s": 6.1, "lifetime_ps": 340, "percent_of_heat": 3.9}, {"branch": 3, "at": "q = (0, 0, 1/3)", "equivalent_wavevectors": 2, "frequency_cm-1": 14, "speed_km_per_s": 2.8, "lifetime_ps": 3300, "percent_of_heat": 2.8}, {"branch": 3, "at": "q = (0, 1/21, 1/3)", "equivalent_wavevectors": 6, "frequency_cm-1": 33, "speed_km_per_s": 5.8, "lifetime_ps": 280, "percent_of_heat": 2.6}, {"branch": 2, "at": "q = (1/21, 0, 0)", "equivalent_wavevectors": 6, "frequency_cm-1": 19, "speed_km_per_s": 3.8, "lifetime_ps": 540, "percent_of_heat": 2.4}, {"branch": 3, "at": "q = (1/21, 0, 1/3)", "equivalent_wavevectors": 6, "frequency_cm-1": 34, "speed_km_per_s": 5.8, "lifetime_ps": 230, "percent_of_heat": 2.1}, {"branch": 3, "at": "q = (1/21, 1/21, 1/3)", "equivalent_wavevectors": 12, "frequency_cm-1": 54, "speed_km_per_s": 5.4, "lifetime_ps": 100, "percent_of_heat": 1.4}, {"branch": 2, "at": "q = (1/21, 0, 1/3)", "equivalent_wavevectors": 6, "frequency_cm-1": 21, "speed_km_per_s": 3.5, "lifetime_ps": 400, "percent_of_heat": 1.3}, {"branch": 2, "at": "q = (0, 1/21, 1/3)", "equivalent_wavevectors": 6, "frequency_cm-1": 22, "speed_km_per_s": 3.5, "lifetime_ps": 370, "percent_of_heat": 1.2}], "heat_capacity_weighted_anharmonic_linewidth_percent_of_frequency": 0.34, "cubic_forces_at_classical_thermal_displacements_percent_of_harmonic": 15, "four_phonon_percent_of_heat_carrying_phonons_scattering": 8, "tunnelling_percent_of_conductivity": 0}, "structure": {"cell": {"a": 3.626, "c": 23.023}, "sites": [["Ge", "6c", 0, 0, 0.0531], ["P", "6c", 0, 0, 0.2349]], "relaxed_in": "r²SCAN+rVV10", "starting_structure": "a calculated one from the Alexandria database"}, "ground_state": {"method": "r²SCAN+rVV10", "program": "dft", "energy_above_hull_meV_per_atom": 18, "magnetic_order": "none"}, "notes_on_the_results": {"notes": ["In r²SCAN+rVV10 the crystal has no gap, or one of under 0.1 eV. Heat that electrons carry, which is most of a good metal's, is left out, and so is their scattering of phonons. In our test, InAs, InSb and black phosphorus, whose calculated gaps are under 0.1 eV, came within 13% of their measured conductivities. Cu, TiC and θ-TaN came within 15% of the lattice's part in published calculations that have that scattering, but W was 4 times as high. Al was about 2 to 3.5 times as high as published even without it. TiN, HfN, TaC and NbC, which were checked for their high values, were 4 to 9 times as high as published lattice parts.", "The conductivity would be 11% higher without four-phonon scattering, and 9% lower in the relaxation-time approximation.", "Our own correction for the longest sound waves, which phono3py's mesh samples poorly, gives 8% of the conductivity.", "By the fitted force constants, the lowest optical mode at Γ is 77 cm⁻¹, moving the atoms mostly perpendicular to c, with 71% of its kinetic energy on Ge and 29% on P; and the lowest mode of the waves that double the cell, at q = (0, 0, 3/2), is 28 cm⁻¹, moving the atoms mostly perpendicular to c, with 71% of its kinetic energy on Ge and 29% on P. Under 40 cm⁻¹ the fit can be off by tens of cm⁻¹, and can hide a weak instability. A mode can be low because its atoms are heavy, so these shares needn't show which atom is held most loosely.", "A separate calculation of its harmonic spectrum, by frozen waves, found no imaginary mode at its own wavevectors.", "The remaining notes are on the crystal's structure and ground state.", "The crystal lies 18 meV per atom above another structure of this formula, a measured one (COD 1562070) in space group C2/m.", "The ground state's bands, in r²SCAN+rVV10, touch or overlap only slightly, and that functional can close a real gap."]}, "run_times": {"this_property": ["Drawing of randomly displaced supercells: 1 s on 4 vCPUs (Intel Xeon).", "r²SCAN+rVV10 single point, 112 runs: from 4 s (16 atoms, 48 k-points) to 47 s (32 atoms, 72 k-points) on 16 vCPUs, summing to 22 min.", "phono3py and FourPhonon, phonon Boltzmann transport with three-phonon scattering and randomly sampled four-phonon processes, after a fit of force constants to given forces (4 atoms, 3,969 three-phonon q-points): 5.0 min on 16 vCPUs (AMD EPYC).", "Together these used 7.2 vCPU-hours."]}}